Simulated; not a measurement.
{"formula": "C18H28N4O8", "space_group": "P-1", "property": "orbital make-up of the electronic states", "method": {"name": "r²SCAN+rVV10, with Löwdin's projections of the states", "program": "our DFT code", "known_error": "In our tests on 61 crystals, our DFT code and VASP agreed within 0.05 eV on a centre and 1 point on a share nine times in ten, but another choice of orbitals often changes a share by 10 to 60% of itself, and typically moves a centre by 0.1 eV, or by 0.3 for an early metal's d and 0.7 for a metal's p."}, "notes": ["Our DFT code projects the states on free atoms' orbitals, made orthogonal by Löwdin's method, and our own script averages over energy, so counts and shares are approximate.", "A shell's centre is the mean energy of the middle 80% of its filled states, over all its element's atoms, and its marks are the means around their 10% and 90% points. Its count includes its share of the bonds, so a formally empty shell has one too.", "Energies are from the valence-band top, and states are counted down to −12 eV. A shell may have gaps between its marks, so its centre is a mean and needn't be a level. Weight in a distant band can pull a mark far out, and the centre too.", "The shares of the highest filled and the lowest empty state are means over any states that are degenerate with them. Those within 0.3 eV can differ, since a flatter band nearby can outweigh that state.", "The rest of the states lies in shells that aren't named, such as most elements' outer s, or in no orbital, as between the atoms.", "The remaining notes are on the crystal's structure and ground state.", "The gap in r²SCAN+rVV10 is typically 20 to 30% too narrow, by our tests."], "caution": "Some of these results are doubtful; see the notes after them.", "structure": {"cell": {"a": 5.329, "b": 7.882, "c": 12.554, "alpha": 76.95, "beta": 81.79, "gamma": 85.89}, "sites": [["C", "2i", 0.1525, 0.3231, 0.4085], ["C", "2i", 0.2048, 0.4053, 0.9039], ["C", "2i", 0.2417, 0.9022, 0.882], ["C", "2i", 0.2735, 0.7685, 0.2676], ["C", "2i", 0.3147, 0.8972, 0.7621], ["C", "2i", 0.3702, 0.198, 0.3839], ["C", "2i", 0.3869, 0.3476, 0.8176], ["C", "2i", 0.4208, 0.6863, 0.3452], ["C", "2i", 0.4307, 0.1955, 0.262], ["H", "1a", 0, 0, 0], ["H", "1g", 0, 0.5, 0.5], ["H", "2i", 0.0279, 0.4526, 0.8712], ["H", "2i", 0.0945, 0.8398, 0.2737], ["H", "2i", 0.1684, 0.2977, 0.9751], ["H", "2i", 0.1641, 0.8307, 0.7384], ["H", "2i", 0.2257, 0.4642, 0.6746], ["H", "2i", 0.2816, 0.5111, 0.9312], ["H", "2i", 0.2811, 0.1341, 0.235], ["H", "2i", 0.31, 0.0308, 0.7129], ["H", "2i", 0.3228, 0.0678, 0.4332], ["H", "2i", 0.3408, 0.7919, 0.0894], ["H", "2i", 0.3964, 0.6705, 0.4332], ["H", "2i", 0.4332, 0.3291, 0.2133], ["H", "2i", 0.4634, 0.7666, 0.5852], ["O", "2i", 0.0044, 0.6285, 0.6576], ["O", "2i", 0.0533, 0.0074, 0.9023], ["O", "2i", 0.1448, 0.3745, 0.4994], ["O", "2i", 0.3557, 0.8062, 0.9539], ["N", "2i", 0.3699, 0.3844, 0.7096], ["N", "2i", 0.3976, 0.7469, 0.1674]], "relaxed_in": "r²SCAN+rVV10", "starting_structure": "a measured one from the Crystallography Open Database"}, "values": {"filled_shells": {"C 2p": {"electrons_per_atom": 2.6, "centre_eV": -4.65, "lower_mark_eV": -8.2, "upper_mark_eV": -1.2}, "H 1s": {"electrons_per_atom": 0.6, "centre_eV": -5.26, "lower_mark_eV": -9.6, "upper_mark_eV": -2.2}, "O 2p": {"electrons_per_atom": 4.7, "centre_eV": -2.91, "lower_mark_eV": -7.2, "upper_mark_eV": -0.4}, "N 2p": {"electrons_per_atom": 3.7, "centre_eV": -5.97, "lower_mark_eV": -10.6, "upper_mark_eV": -2.0}}, "shares_within_0.3_eV_of_the_valence_band_top_percent": {"C 2p": 58, "O 2p": 33, "N 2p": 5, "H 1s": 3, "the rest": 2}, "shares_within_0.3_eV_of_the_conduction_band_bottom_percent": {"C 2p": 49, "N 2p": 28, "H 1s": 10, "O 2p": 5, "the rest": 7}, "shares_of_the_highest_filled_state_percent": {"C 2p": 64, "O 2p": 26, "N 2p": 6, "H 1s": 3, "the rest": 1}, "shares_of_the_lowest_empty_state_percent": {"C 2p": 49, "N 2p": 25, "H 1s": 11, "O 2p": 7, "the rest": 8}}, "ground_state": {"method": "r²SCAN+rVV10", "program": "our DFT code", "energy_above_hull_meV_per_atom": 124, "magnetic_order": "none"}, "notes_on_the_results": {"notes": ["What a shell has below the lowest energy that is counted, as in the 2s bands of N, O and F, is left out, so its count can be short. That limit may run through a band here, so the marks and centres of N 2p may depend on it.", "The remaining notes are on the crystal's structure and ground state.", "Its volume ends 8% smaller than in the measured structure from which it began. The calculation leaves out thermal and zero-point expansion."]}, "run_times": {"this_property": ["Our DFT code, r²SCAN+rVV10 single point with density of states (58 atoms, 60 k-points, 440-point k-mesh for the density of states): 3.8 min on 16 vCPUs (Intel Xeon)."]}}